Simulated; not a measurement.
{"formula": "KHfO(AsO4)", "space_group": "C2/c", "property": "band gap", "method": {"name": "HSE06, without phonons or spin–orbit coupling, but for the values that name the coupling", "program": "dft", "known_error": "In our tests on crystals other than halides to which it gave 4 to 6 eV, HSE06 missed 14 measured band gaps by 0.4 eV on average, nearly always too narrow, and 28 edges of absorption by as much, either way."}, "notes": ["The change that spin–orbit coupling makes to the gap is from HSE06 made self-consistent with it.", "Coordinates of k are in the reciprocal axes of the conventional cell."], "caution": "The crystal's structure or ground state is in some doubt; see the notes after the results.", "structure": {"cell": {"a": 7.143, "b": 9.375, "c": 7.598, "beta": 115.45}, "sites": [["K", "4e", 0, 0.3301, 0.25], ["Hf", "4a", 0, 0, 0], ["As", "4e", 0, 0.6867, 0.25], ["O", "4e", 0, 0.0621, 0.25], ["O", "8f", 0.0882, 0.2107, 0.6179], ["O", "8f", 0.1892, 0.4217, 0.9031]], "relaxed_in": "r²SCAN", "starting_structure": "a calculated one from the Alexandria database"}, "values": {"band_gap_eV": 4.95, "gap_type": "direct", "valence_top_at": "Γ", "conduction_bottom_at": "Γ", "least_direct_gap_eV": 4.95, "band_gap_with_spin_orbit_eV": 4.94, "least_direct_gap_with_spin_orbit_eV": 4.94}, "ground_state": {"method": "r²SCAN", "program": "dft", "energy_above_hull_meV_per_atom": 35, "band_gap_eV": 3.75, "band_gap_with_spin_orbit_eV": 3.74, "magnetic_order": "none"}, "notes_on_the_results": {"notes": ["The valence bands are as high at a point near k = (0.4, 0, 0), to within 0.01 eV.", "The remaining notes are on the crystal's structure and ground state.", "The crystal lies 35 meV per atom above another structure of this formula, one built by analogy with a form of KTiAsO₅, in space group Pna2_1."]}, "run_times": {"this_property": ["HSE06 single point with band energies, 2 runs (16 atoms): 10 s (3×3×3 k-mesh, bands at 1 k-point) and 21 s (24 k-points, bands at 3 k-points) on 16 vCPUs (Intel Xeon).", "HSE06+SOC single point with band energies (16 atoms, 3×3×3 k-mesh, bands at 1 k-point): 1.8 min on 32 vCPUs (Intel Xeon).", "Together these used 67 vCPU-minutes."]}}